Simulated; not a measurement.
{"formula": "PdRuO4", "space_group": "P2_1/c", "property": "refractive index and optical absorption", "method": {"name": "r²SCAN by independent particles, moved to HSE06's gap, without excitons, local fields, phonons or spin–orbit coupling", "program": "dft", "known_error": "We have no test on magnets, and in our tests on 54 other crystals with direct gaps over 1.2 eV, it missed the refractive index measured below the gap by 3% on average."}, "notes": ["The onsets share the error of HSE06's gap. In our one test on a magnet of a 4d or 5d metal HSE06's gap was about 2 eV wider than the measured one, and in 44 magnetic insulators of 3d metals it missed by 0.7 eV on average.", "The remaining notes are on the crystal's structure and ground state.", "r²SCAN can choose the wrong magnetic order, or give one to a crystal that really has none."], "caution": "Some of these results are doubtful; see the notes after them.", "values": {"refractive_index_at_long_wavelengths": 4.42, "electronic_permittivity": 19.6, "refractive_index_at_589_nm": 3.41, "refractive_index_at_589_nm_by_polarisation": {"at 4° from c": 3.24, "nearly perpendicular to the bc plane": 3.47, "along b": 3.51}, "birefringence_at_long_wavelengths": 0.307, "birefringence_at_589_nm": 0.27, "abbe_number": null, "onset_of_direct_absorption_at_1_per_μm_eV": 0.78, "onset_above_band_gap_eV": 0.05, "onset_of_direct_absorption_at_10_per_μm_eV": 1.04, "direct_absorption_at_589_nm_per_μm": 48, "efficiency_of_an_ideal_solar_cell_0.5_μm_thick_by_direct_absorption_percent": 23.4}, "structure": {"cell": {"a": 5.431, "b": 4.595, "c": 5.448, "beta": 110.72}, "sites": [["Pd", "2a", 0, 0, 0], ["Ru", "2d", 0.5, 0, 0.5], ["O", "4e", 0.1487, 0.1684, 0.3598], ["O", "4e", 0.3589, 0.6865, 0.652]], "relaxed_in": "r²SCAN", "starting_structure": "a calculated one from the Alexandria database"}, "ground_state": {"method": "r²SCAN", "program": "dft", "energy_above_hull_meV_per_atom": 0, "magnetic_order": "antiferromagnetic"}, "notes_on_the_results": {"notes": ["Every transition is moved up by 0.53 eV, which makes the least direct gap 0.73 eV, as in HSE06. That is also its band gap.", "The transition across r²SCAN's least direct gap is forbidden or nearly so: its Kane energy 2|p|²/m is under 0.01 eV. The first transition at that point whose mean Kane energy is 1 eV or more lies 2.69 eV higher.", "Some polarisation reaches 1 per μm at 0.75 eV, and at 0.97 eV all of them do, a spread of 0.22 eV. The first polarisation lies at 41° from a and the last at 34° from c, 76° apart.", "Up to 8 eV, the mean ε₂, smoothed by 0.1 eV, has a peak of 25 at 1.5 eV.", "Light of 589 nm lies above the direct gap, so the index there is the real part of a complex one, which we haven't tested and which can change fast with the wavelength. The mean index doesn't rise from 656 nm to 486, where it is 3.54 and 2.84, so it has no Abbe number.", "Sunlight (AM1.5G) offers 58.8 mA/cm² above the band gap of 0.73 eV, of which a film 500 nm thick on a mirror, with no reflection at its front, absorbs 55.9. With only the radiative loss of a perfect absorber with that gap, a film's efficiency would be 23.4%. That is as uncertain as the absorption near the edge.", "The shift exceeds the gap that it corrects, so the strength of the absorption near the edge is uncertain. Where that absorption is strong, the index is uncertain too, even at long wavelengths. In a magnet one shift for all transitions is crude, and those within an ion's own shell, which colour many such crystals, are missing.", "HSE06 can hold up moments and open a false gap in a compound of a 4d or 5d metal that is really a metal, as many ruthenates and molybdates are.", "The remaining notes are on the crystal's structure and ground state.", "Without a U, the gap in r²SCAN of a compound with moments on an open d shell can be several times too narrow.", "The ground state leaves out spin–orbit coupling, which is strong on Ru, and can change or remove the moments, and with them the order and any gap."]}, "run_times": {"this_property": ["HSE06 single point with band energies, 3 runs (24 atoms, 32 k-points, spin-polarised): from 83 s (bands at 6 k-points) to 1.7 min (bands at 5 k-points) on 16 vCPUs (AMD EPYC), summing to 4.6 min.", "PBEsol+U single point, 6 runs (24 atoms, 12 k-points, spin-polarised): 10 to 12 s each on 4 vCPUs (AMD EPYC), summing to 67 s.", "PBEsol+U search for the lowest filling of the orbitals (24 atoms, 12 k-points, spin-polarised, light settings): 24 s on 4 vCPUs (AMD EPYC).", "r²SCAN single point with independent-particle optics (24 atoms, 168 k-points, 217 bands, k·p interpolation between the k-points, spin-polarised): 2.0 min on 16 vCPUs (AMD EPYC).", "r²SCAN single point with independent-particle optics (24 atoms, 168 k-points, 1 k-point for the optics, 68 empty bands, spin-polarised): 21 s on 16 vCPUs (AMD EPYC).", "Together these used 1.9 vCPU-hours."]}}